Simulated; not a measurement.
{"formula": "FrLiCdSe2", "space_group": "I-4m2", "property": "spin–orbit splittings at the band edges", "method": {"name": "r²SCAN with spin–orbit coupling", "program": "dft", "known_error": "In our tests on 11 semiconductors with no atom heavier than tellurium, r²SCAN's split-off energies were typically 5% under the measured ones (in Carrier and Wei, arXiv:cond-mat/0403409), while its gaps are usually too narrow, and its spin splittings have had only one test against measurement (Sakano et al., arXiv:1205.3005)."}, "notes": ["The bands, and so the gap, were made self-consistent with spin–orbit coupling, with no atom moved.", "The remaining notes are on the crystal's structure and ground state.", "Nearly all the compounds of Fr from which the hull is built are copies of like elements' compounds, so a missing competing phase is likelier than usual.", "The gap in r²SCAN+rVV10 is typically 20 to 30% too narrow, by our tests.", "With spin–orbit coupling a gap in r²SCAN+rVV10 is usually too narrow, so it needn't be nearer the real one than the gap without."], "values": {"r²SCAN_gap_without_the_coupling_eV": 2.1, "r²SCAN_gap_with_the_coupling_eV": 1.96, "valence_top_at": "Γ", "conduction_bottom_at": "Γ", "valence_split_off_energy_eV": 0.46, "valence_spin_splitting_meV": 0, "valence_spin_splitting_coefficient_α_eV_Å": "under 0.05", "conduction_spin_splitting_meV": 0, "conduction_spin_splitting_coefficient_α_eV_Å": "under 0.05"}, "structure": {"cell": {"a": 4.395, "c": 14.835}, "sites": [["Fr", "2a", 0, 0, 0], ["Li", "2c", 0, 0.5, 0.25], ["Cd", "2d", 0, 0.5, 0.75], ["Se", "4e", 0, 0, 0.3512]], "relaxed_in": "r²SCAN+rVV10", "starting_structure": "a guess, made by putting other elements into another crystal's structure, with its cell estimated from like compounds, by learned potentials and a fit to DFT's volumes"}, "ground_state": {"method": "r²SCAN+rVV10", "program": "dft", "energy_above_hull_meV_per_atom": 0, "magnetic_order": "none"}, "notes_on_the_results": {"notes": ["Without the coupling, the valence edge at Γ has three levels within 59 meV. With it, the second pair of levels there lies 44 meV lower than the first, and the third 482 meV lower. That fits one threefold level which the crystal field has split, with a split-off energy of 458 meV, though the levels' orbitals weren't examined.", "Without the coupling, the conduction edge isn't a threefold level that lies clear of the other bands, so it gets no split-off energy.", "Spins at the valence edge: the band's two branches lie within 1 meV of each other. Near Γ they have no splitting that is linear in k, or one with a coefficient under 0.05 eV Å. The fit gives about 0.030, which is too small to be resolved here.", "Spins at the conduction edge: the band's two branches lie within 1 meV of each other. Near Γ they have no splitting that is linear in k, or one with a coefficient under 0.05 eV Å. The fit gives about 0.043, which is too small to be resolved here."]}, "run_times": {"this_property": ["r²SCAN single point, 2 runs (5 atoms): 5 s (64 k-points) and 9 s (288 k-points) on 4 vCPUs (Intel Xeon).", "r²SCAN single point with band energies, 2 runs (5 atoms, 64 k-points): 7 s (bands at 3 k-points) and 32 s (bands at 54 k-points) on 4 vCPUs (Intel Xeon).", "r²SCAN+SOC single point with band energies (5 atoms, 64 k-points, with a search for the band edges over many further k-points): 71 s on 16 vCPUs (Intel Xeon).", "Together these used 22 vCPU-minutes."]}}